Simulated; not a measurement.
{"subject": "Segregation of Ni in place of Si to the (113) twin boundary of TiSi2 (C54)", "series": ["Guests in place of Si at the (113) twin boundary of TiSi2 (C54), in which the guest changes", "Ni in place of Si at the grain boundaries of TiSi2 (C54), in which the boundary changes"], "method": "Plane-wave PAW r²SCAN, at a cutoff of 480 eV, with no spin–orbit coupling, zero-point energy or entropy. The periodic cell has 144 sites and one guest for every 0.72 nm² of the boundary, 8.3 Å from its images. Its size is fixed, and its second boundary, whose atoms are held, is 14.3 Å away. The learned potential PET-MAD proposed forms at the boundary from 69 starts. r²SCAN relaxed 6 of those forms, mostly the likeliest to be lowest. The perfect crystal, in a cell of 96 sites, was searched likewise. Throughout, the perfect crystal included, the guest replaces one Si atom. It may prefer another sort of site, which isn't compared here. A guest beside a vacancy wasn't tried, and a large one may lie lower there. Relaxations ran to 0.015 eV/Å, looser than the program's default, on 5 k-points with a Gaussian smearing of 0.25 eV. Each energy is a single point on 28 k-points, at a smearing of 0.15 eV, with a search for lower electronic states, extrapolated to no smearing. In those the program solves a few k-points and interpolates to the rest, which isn't its default, and the search's trials take a coarser mesh. The other cells' meshes are about as dense. The other methods are such single points on r²SCAN's lowest structures, scaled to their own volume of TiSi2: PBEsol (360 eV, lengths × 0.996) and RPBE (360 eV, lengths × 1.0114). Neighbours are an element's atoms up to 1.25 times as far as its nearest. A segregation energy is a form's energy less that of the guest's lowest form in the perfect crystal, so a negative one means that the boundary binds it. Whether the guest would dissolve or precipitate isn't tested.", "known_errors": "In our tests on 6 cases in conducting compounds, twice the area moved the lowest segregation energy by 0.03 eV on average (3% of the mean size, and at most 0.05 eV), and the change in the work of separation by 0.02 eV on average (2% of the mean size, and at most 0.03 eV). Harder searches on other potentials found a form over 0.05 eV lower, in the bulk or at the boundary, in 1 of 20 random cases, and on the faces in 1 of 20. The wider cells were of NiAl, RuAl and TiN, the searches were in those, ZrN and TaN, and neither had a silicide or an antisite.", "lab_check": "Too few measurements could be compared to pass or fail our segregation energies in conducting compounds. Against the only one, a loosely measured free energy in NiAl, r²SCAN bound the guest too strongly, by 438% of the measured size.", "clean_boundary": {"method": "r²SCAN", "crystal": "C54", "disorientation_deg": 68.98, "energy_J_m2": 1.369, "excess_volume_A": 0.21, "work_of_separation_J_m2": 2.84, "roomiest_hole_radius_A": 2.13, "roomiest_hole_radius_in_the_bulk_A": 1.74, "repeat_in_coincidence_cells": 1, "found_by": "A search of 7,218 trials on interatomic potentials, ranked by the learned PET-MAD, varied the grains' slide, the boundary's number of atoms and its repeat, at the crystal's composition. r²SCAN relaxed the lowest candidates, and this is the lowest of those that ended soundly, or the simplest that ties with it. Another form lies within 3% of its energy."}, "in_the_perfect_crystal": [{"form": "in place of Si", "r²SCAN": {"site_without_the_guest": {"neighbours": "5 Si at a mean 2.66 Å and 5 Ti at a mean 2.67 Å", "Voronoi_volume_A3": 13.9}, "guest_to_neighbours_A": {"Si": [2.43, 2.43, 2.47, 2.64, 2.65], "Ti": [2.6, 2.6, 2.74, 2.75, 2.82]}, "guest_Voronoi_volume_A3": 13.2, "largest_move_of_the_host_A": 0.18, "guest_Bader_charge_e": -0.55}}], "at_the_boundary": [{"form": "in place of Si, 0.9 Å from the plane", "such_places_per_nm2": 2.79, "r²SCAN": {"site_without_the_guest": {"neighbours": "5 Si at a mean 2.52 Å and 4 Ti at a mean 2.71 Å", "Voronoi_volume_A3": 13.6}, "guest_off_that_site_A": 0.69, "guest_to_neighbours_A": {"Si": [2.23, 2.26, 2.29, 2.34, 2.36, 2.53], "Ti": [2.61, 2.69, 2.76, 3.25]}, "guest_Voronoi_volume_A3": 11.5, "largest_move_of_the_host_A": 0.69, "guest_Bader_charge_e": -1.03, "segregation_energy_eV": -2.28}}, {"form": "in place of Si, 0.4 Å from the plane", "such_places_per_nm2": 2.79, "r²SCAN": {"site_without_the_guest": {"neighbours": "4 Ti at a mean 2.56 Å and 6 Si at a mean 2.77 Å", "Voronoi_volume_A3": 14.4}, "guest_off_that_site_A": 1.19, "guest_to_neighbours_A": {"Si": [2.21, 2.31, 2.35, 2.39, 2.5], "Ti": [2.48, 2.67, 2.77, 3.04]}, "guest_Voronoi_volume_A3": 12.9, "largest_move_of_the_host_A": 0.45, "guest_Bader_charge_e": -0.84, "segregation_energy_eV": -1.81}}, {"form": "in place of Si, 0.9 Å from the plane (the roomiest site)", "such_places_per_nm2": 2.79, "r²SCAN": {"site_without_the_guest": {"neighbours": "7 Si at a mean 2.86 Å and 5 Ti at a mean 2.83 Å", "Voronoi_volume_A3": 15.9}, "guest_off_that_site_A": 1.2, "guest_to_neighbours_A": {"Si": [2.27, 2.3, 2.32, 2.46, 2.6], "Ti": [2.5, 2.65, 2.78, 3.03]}, "guest_Voronoi_volume_A3": 13.3, "largest_move_of_the_host_A": 1.22, "guest_Bader_charge_e": -0.63, "segregation_energy_eV": -1.44}}, {"form": "off its site, 0.6 Å from the plane, with one Si site left empty 2.1 Å away", "such_places_per_nm2": 2.79, "r²SCAN": {"site_without_the_guest": {"neighbours": "5 Si at a mean 2.54 Å and 4 Ti at a mean 2.68 Å", "Voronoi_volume_A3": 13.6}, "guest_off_that_site_A": 2.15, "guest_to_neighbours_A": {"Si": [2.18, 2.18, 2.19, 2.2], "Ti": [2.58, 2.68, 2.83, 2.91]}, "guest_Voronoi_volume_A3": 12.6, "largest_move_of_the_host_A": 0.59, "guest_Bader_charge_e": -1.14, "segregation_energy_eV": -1.39}}, {"form": "in place of Si, 1.5 Å from the plane (the tightest site)", "such_places_per_nm2": 2.79, "r²SCAN": {"site_without_the_guest": {"neighbours": "5 Si at a mean 2.67 Å and 5 Ti at a mean 2.57 Å", "Voronoi_volume_A3": 13.5}, "guest_off_that_site_A": 0.79, "guest_to_neighbours_A": {"Si": [2.14, 2.18, 2.25, 2.32], "Ti": [2.52, 2.56, 2.67, 2.73, 3.02]}, "guest_Voronoi_volume_A3": 11.8, "largest_move_of_the_host_A": 1.25, "guest_Bader_charge_e": -1.37, "segregation_energy_eV": -1.15}}, {"form": "in place of Si, 1.8 Å from the plane", "such_places_per_nm2": 2.79, "r²SCAN": {"site_without_the_guest": {"neighbours": "6 Si at a mean 2.78 Å and 5 Ti at a mean 2.71 Å", "Voronoi_volume_A3": 15.1}, "guest_to_neighbours_A": {"Si": [2.31, 2.42, 2.54, 2.55, 2.75], "Ti": [2.55, 2.63, 2.84, 2.86, 2.95]}, "guest_Voronoi_volume_A3": 14.0, "largest_move_of_the_host_A": 0.59, "guest_Bader_charge_e": -0.53, "segregation_energy_eV": -0.7}}], "lowest_form": {"segregation_energy_eV": {"r²SCAN": -2.28, "PBEsol": -2.14, "RPBE": -1.97}, "agreement": "The methods agree on the sign. In r²SCAN, PBEsol and RPBE the boundary binds the guest. They span 0.31 eV, or 14% of the largest."}, "cohesion": {"method": "The cell is parted at a weak cut, though not the weakest, by 13 Å of vacuum, with a dipole correction, and relaxed. The change in the work of separation is the guest's energy on the faces less that in its lowest form at the boundary (Rice and Wang's measure), so a positive one strengthens it and a negative one embrittles it. This is ideal brittle parting, with no plasticity, and it matters only as far as the guest gathers there. r²SCAN relaxed 5 of the potential's forms on the faces.", "lab_check": "Too few measurements could be compared to pass or fail our changes to cohesion in conducting compounds. r²SCAN had the right sign for 0 of 2 guests that mechanical tests find to strengthen NiAl's boundaries, or for 2 of 2 with the guest left where the cut finds it. No other compound was checked.", "doubts": ["Some of these results are doubtful; see the notes after them."], "with_the_guest_in_its_lowest_form_on_or_just_under_either_face": {"form": "0.6 Å beneath the outermost plane of a face that ends in Si, though open to the vacuum, with one Si site left empty 3.6 Å away", "r²SCAN": {"site_without_the_guest": {"neighbours": "4 Si at a mean 2.61 Å and 3 Ti at a mean 2.69 Å"}, "guest_off_that_site_A": 3.63, "guest_to_neighbours_A": {"Si": [2.21, 2.24, 2.27, 2.27], "Ti": [2.58, 2.79, 2.91]}, "largest_move_of_the_host_A": 1.31, "guest_Bader_charge_e": -0.81, "change_in_work_function_eV": -0.03}}, "with_the_guest_left_where_that_cut_finds_it": "the same form", "notes_on_the_results": {"doubts": ["A form that counts on the faces moves three or more of the host's atoms by over 0.6 Å in this narrow cell, so its energy may depend on the coverage. ", "So its faces are metastable, and the value of a guest that disturbs them is unsure by up to about 0.5 eV."]}}, "structure": {"about": "The lowest form at the boundary, relaxed in r²SCAN, in Å, from the guest outwards. The boundary is normal to z.", "cell": [[9.515, 0.0, 0.0], [3.6, 7.522, 0.0], [0.0, 0.0, 28.52]], "atoms": "Ni 0.00 0.00 0.00; Si -1.90 -1.12 -0.35; Si 0.84 0.17 2.08; Si 0.58 0.50 -2.15; Si -1.51 1.36 1.16; Si 0.30 -1.93 -1.32; Si 2.45 -0.62 -0.05; Ti 0.86 2.44 0.38; Ti 0.97 -2.25 1.13; Ti -1.91 1.36 -1.45; Ti -1.56 -0.94 2.69; Si -1.85 -0.85 -3.00; Ti 3.10 1.41 -1.45; Si 3.28 1.32 1.22; Si -1.56 3.52 -0.18; Si -0.33 3.05 2.57; Si -1.53 -3.31 1.81; Si -4.09 0.14 -0.27; Si 2.85 -0.77 -3.00; Si -0.58 3.15 -2.74; Si -0.35 0.80 4.16; Ti -1.93 -3.19 -2.06; Si 0.83 -2.09 3.62; Ti 0.54 -1.93 -3.80; Ti 3.17 -0.92 2.76; Ti 2.03 1.98 3.39; Si 1.71 2.13 -3.57; Ti -3.81 -2.18 1.01; Ti -0.64 0.95 -4.37; Si -4.01 0.17 2.11; Ti 2.77 -3.13 -2.04; Ti -2.71 1.96 3.36; Si 3.27 3.53 -0.18; Si -4.11 0.26 -2.56; Si -4.39 -2.08 -1.43; Si -3.07 2.18 -3.59; Si 1.96 -0.29 4.94; Si 1.76 -0.20 -5.20; Si -1.62 -3.19 4.34; Si -2.78 -0.31 4.90; Si -3.92 -2.12 3.57; Si -1.81 -3.10 -4.61; Ti -0.40 -1.43 5.73; Si 4.12 3.23 -2.87; Si 4.41 3.08 2.65; Si -3.00 -0.20 -5.20; Ti -0.38 3.17 5.13; Ti -4.22 -1.98 -3.85; Ti 4.06 0.99 -4.45; Si -0.68 -1.31 -5.96; Si 4.38 0.81 4.22; Ti 5.60 2.51 0.52; Si 3.14 -3.22 4.36; Si 2.93 -3.08 -4.61; Si -0.68 3.31 -5.34; Si 2.00 2.03 5.94; Ti 1.75 2.16 -6.15; Si -0.46 0.93 6.70; Si -2.75 2.02 5.92; Si -0.60 1.01 -6.94; Ti -3.01 2.16 -6.15; Si 1.99 -2.57 6.51; Si -6.24 -3.27 1.87; Si 4.06 -1.29 -5.97; Ti 1.73 -2.45 -6.76; Ti 4.36 3.18 5.16; Si -2.76 -2.58 6.51; Si 4.09 3.34 -5.38; Ti 1.94 -0.22 7.48; Ti -3.03 -2.46 -6.75; Ti -5.15 -1.44 5.71; Si 1.72 -0.10 -7.72; Ti -2.82 -0.22 7.47; Si 4.30 0.92 6.71; Si -0.48 -3.69 7.28; Si 4.16 1.01 -6.98; Si -3.04 -0.11 -7.72; Si -0.62 -3.62 -7.54; Si -0.42 -1.37 8.27; Ti 0.76 2.69 8.08; Ti -0.63 -1.26 -8.51; Si 0.55 2.80 -8.30; Si -1.60 1.53 8.88; Ti -1.79 1.63 -9.10; Si 1.87 -2.46 9.03; Ti 4.13 -1.26 -8.52; Si 3.15 1.54 8.89; Si 0.69 0.44 9.61; Si -5.23 -3.69 7.26; Ti 2.96 1.64 -9.11; Si 1.79 -2.41 -9.31; Si -2.89 -2.46 9.03; Si -5.18 -1.38 8.26; Si 0.61 0.48 -9.89; Si -5.37 -3.62 -7.53; Si -2.97 -2.41 -9.31; Ti 5.52 2.69 8.07; Si 5.31 2.80 -8.31; Si -4.06 0.43 9.60; Ti -0.48 -3.63 9.81; Ti -1.67 -0.66 10.41; Si -0.62 -3.52 -10.04; Si -4.15 0.48 -9.89; Si -1.82 -0.62 -10.67; Ti 3.09 -0.66 10.41; Si 0.73 2.70 10.65; Si 2.93 -0.61 -10.67; Ti 0.59 2.83 -10.85; Si 0.67 -1.82 11.19; Ti 0.60 -1.81 -11.50; Ti -5.23 -3.63 9.80; Si -1.81 1.76 11.56; Si -1.76 1.73 -11.65; Si -5.38 -3.53 -10.03; Si -4.09 -1.82 11.19; Si 2.95 1.76 11.56; Si 3.00 1.74 -11.65; Ti 0.70 0.51 12.15; Si -1.86 -2.89 11.71; Si 5.49 2.70 10.65; Ti -4.16 -1.81 -11.50; Si 2.90 -2.89 11.71; Ti 5.35 2.83 -10.85; Si 0.61 0.56 -12.40; Si -1.74 -2.94 -12.15; Ti -4.06 0.51 12.15; Si 3.02 -2.94 -12.15; Si -1.71 -0.44 12.85; Si -4.15 0.56 -12.40; Si 3.04 -0.44 12.85; Ti -0.50 3.57 12.85; Ti -1.81 -0.59 -13.21; Si -0.57 3.52 -13.04; Ti 2.95 -0.59 -13.21; Ti 4.25 3.57 12.85; Si 4.19 3.52 -13.04; Ti 1.84 2.26 -13.85; Si -0.57 1.36 14.14; Si 0.67 -1.75 -14.19; Ti -2.92 2.26 -13.85; Si -1.65 -2.84 13.97; Si 3.10 -2.84 13.97; Si 4.19 1.36 14.14; Si -4.09 -1.75 -14.19"}, "run_times": ["relaxations with the learned potential PET-MAD, which propose the guest's sites, 3 runs (96 to 144 atoms): 65 to 389 s each on 16 vCPUs (AMD EPYC, Intel Xeon).", "r²SCAN relaxation, 22 runs (96 to 144 atoms): 104 to 1,052 s each on 8 vCPUs (AMD EPYC, AMD EPYC 9755, Intel Xeon, Intel Xeon 6975P-C, Intel Xeon Platinum 8488C).", "r²SCAN single point, with a search for lower electronic states, in the DFT code (96 atoms): 502 s on 8 vCPUs (AMD EPYC).", "r²SCAN single point, with a search for lower electronic states, in the DFT code (96 atoms): 21 s on one H200.", "PBEsol stresses of the perfect crystal, for its lattice, in the DFT code (6 atoms): 76 s on 16 vCPUs (AMD EPYC).", "PBEsol single point, with a search for lower electronic states, in the DFT code, 2 runs (96 atoms): 198 to 225 s each on 8 vCPUs (AMD EPYC, Intel Xeon).", "RPBE stresses of the perfect crystal, for its lattice, in the DFT code (6 atoms): 59 s on 16 vCPUs (AMD EPYC).", "RPBE single point, with a search for lower electronic states, in the DFT code, 2 runs (96 atoms): 158 to 172 s each on 8 vCPUs (AMD EPYC, Intel Xeon).", "r²SCAN single point, with a search for lower electronic states, in the DFT code, 8 runs (144 atoms): 425 to 1,200 s each on 16 vCPUs (AMD EPYC, AMD EPYC 9755).", "PBEsol single point, with a search for lower electronic states, in the DFT code, 3 runs (144 atoms): 214 to 562 s each on 16 vCPUs (AMD EPYC, AMD EPYC 9755, Intel Xeon 6975P-C).", "RPBE single point, with a search for lower electronic states, in the DFT code, 3 runs (144 atoms): 311 to 832 s each on 16 vCPUs (AMD EPYC 9755, Intel Xeon, Intel Xeon Platinum 8488C).", "r²SCAN relaxation, 5 runs (144 atoms): 376 to 912 s each on 16 vCPUs (AMD EPYC, AMD EPYC 9755, Intel Xeon Platinum 8488C).", "r²SCAN single point, with a search for lower electronic states, in the DFT code, 3 runs (144 atoms): 79 to 103 s each on one H100.", "PBEsol single point, with a search for lower electronic states, in the DFT code (144 atoms): 25 s on one H100.", "RPBE single point, with a search for lower electronic states, in the DFT code (144 atoms): 25 s on one H100."]}